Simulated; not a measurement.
{"formula": "Li3WO4", "space_group": "P-1", "property": "band gap", "method": {"name": "HSE06, without phonons or spin–orbit coupling, but for the values that name the coupling", "program": "dft", "known_error": "In our tests on 150 semiconductors to which it gave 1 to 4 eV, HSE06 missed the measured gap by 0.3 eV on average, and was up to about 1 eV too narrow in ionic ones."}, "notes": ["HSE06's band edges were sought on its k-mesh, at points where the ground state's bands lie at or near their edges, and where its own levels pointed to a narrower gap. So a place that symmetry doesn't fix is usually taken from those bands, and is only rough.", "Coordinates of k are in the reciprocal axes of the conventional cell.", "The remaining notes are on the crystal's structure and ground state.", "A U works against bonds between atoms of Mo or W, and favours moments in their place. There are such bonds in this crystal, whose energy above the hull may therefore be much too high, unless the competing phases have them too."], "caution": "The crystal's structure or ground state is in some doubt; see the notes after the results.", "values": {"band_gap_eV": 2.0, "gap_type": "indirect", "valence_top_at": "zone-boundary point k = (0, 0, 0.5)", "conduction_bottom_at": "near k = (0.2, 0.21, 0)", "least_direct_gap_eV": 2.11, "least_direct_gap_at": "Γ", "band_gap_with_spin_orbit_eV": 1.99}, "structure": {"cell": {"a": 5.041, "b": 5.267, "c": 5.822, "alpha": 88.75, "beta": 88.81, "gamma": 68.76}, "sites": [["Li", "2i", 0.2303, 0.4888, 0.1087], ["Li", "2i", 0.2308, 0.0077, 0.8928], ["Li", "2i", 0.2563, 0.0249, 0.361], ["W", "2i", 0.2753, 0.511, 0.6279], ["O", "2i", 0.0096, 0.7049, 0.3848], ["O", "2i", 0.0222, 0.7423, 0.857], ["O", "2i", 0.4785, 0.2624, 0.8449], ["O", "2i", 0.4905, 0.758, 0.6301]], "relaxed_in": "r²SCAN+U (U = 3 eV on W)", "starting_structure": "a calculated one from the Alexandria database"}, "ground_state": {"method": "r²SCAN+U", "program": "dft", "energy_above_hull_meV_per_atom": 51, "band_gap_eV": 1.68, "band_gap_with_spin_orbit_eV": 1.64, "magnetic_order": "none"}, "notes_on_the_results": {"notes": ["The gap with spin–orbit coupling is HSE06's, less the 0.01 eV that the coupling takes from the gap in r²SCAN on this structure.", "The remaining notes are on the crystal's structure and ground state.", "The crystal's relaxation began in space group P2/c with 16 atoms in the primitive cell, and didn't keep that symmetry.", "The lowest calculated mixture of competing phases rests on the fitted energy of W, with which that metal's compounds are usually off by 0.1 eV for each of its atoms, and seldom by over 0.3. Alloys and other metal-rich compounds of W are left out in r²SCAN+U, and one of them might lower the mixture."]}, "run_times": {"this_property": ["HSE06 single point with band energies (16 atoms, 64 k-points, bands at 2 k-points): 27 s on 16 vCPUs (Intel Xeon).", "r²SCAN single point (16 atoms, 64 k-points): 19 s on 4 vCPUs (Intel Xeon).", "r²SCAN single point (16 atoms, 280 k-points): 11 s on 16 vCPUs (Intel Xeon).", "r²SCAN single point with band energies (16 atoms, 64 k-points, bands at 197 k-points): 12 s on 16 vCPUs (Intel Xeon).", "r²SCAN single point with band energies (16 atoms, 64 k-points, bands at 30 k-points): 22 s on 4 vCPUs (Intel Xeon).", "r²SCAN+SOC single point with band energies (16 atoms, 64 k-points, with a search for the band edges over many further k-points): 33 s on 16 vCPUs (Intel Xeon).", "Together these used 25 vCPU-minutes.", "Of these, the runs added for a hybrid functional (methods run: HSE06) used 7.2 vCPU-minutes.", "Of these, the runs added for a study of the band edges with spin–orbit coupling (methods run: r²SCAN, r²SCAN+SOC) used 18 vCPU-minutes.", "A calculation may also rest on runs that weren't added for it."]}}